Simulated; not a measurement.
{"formula": "NiCr2O4", "space_group": "Ima2", "property": "magnetic ground state among collinear orders", "method": {"name": "r²SCAN+U (U = 2.4 eV on Ni and 1 eV on Cr)", "program": "dft", "known_error": "On oxides and halides with a U in our tests, it told rightly whether a magnet has a net moment or is an antiferromagnet in 158 of 184, missed measured ordered moments by 0.3 μB on average, and gave an order to 10 of 11 that really have none. Its competing phases and elements may have used any of our builds. Put on one zero, their energies agreed within 0.13 meV per atom in nine of ten, but about one magnetic run in fifty ended in another state."}, "notes": ["The moments are spins alone, and a site's is that within a sphere whose radius is about 0.4 of its atom's shortest bond.", "A label such as Cr2 counts that element's sites, in the structure's order.", "In our tests on oxides, the gap in r²SCAN with a U missed measured ones by 0.5 eV on average, and was about as often too wide as too narrow.", "With a U, an order of the d orbitals can distort a crystal far more than it really does."], "caution": "Some of these results are doubtful; see the notes after them.", "values": {"magnetic_order": "antiferromagnetic", "kind_of_order_is_decided_in_this_method": false, "net_moment_μB_per_formula_unit": 0.0, "site_moments_μB": {"Ni": [1.66, -1.66], "Cr2": [2.41, -2.41], "Cr1": [2.45, -2.45], "O2": [0.04, -0.04], "O1": [0.04, -0.04]}, "list_of_orders": [{"order": "Cr opposed to Ni (spins opposed in none of the Cr–Cr pairs at 2.94 Å, none at 2.96 Å, none at 2.98 Å and all of the Cr–Ni pairs at 3.47 Å)", "energy_meV_per_magnetic_atom": -43}, {"order": "spins opposed in 2/3 of the Cr–Cr pairs at 2.94 Å, half at 2.96 Å, none at 2.98 Å and 3/4 of the Cr–Ni pairs at 3.47 Å", "energy_meV_per_magnetic_atom": -43}, {"order": "the ground state's order (spins opposed in 2/3 of the Cr–Cr pairs at 2.94 Å, half at 2.96 Å, none at 2.98 Å and 7/12 of the Cr–Ni pairs at 3.47 Å)", "energy_meV_per_magnetic_atom": -41}, {"order": "parallel spins", "energy_meV_per_magnetic_atom": 0}]}, "measured": ["Measured on NiCr2O4 (spinel, Fd-3m): saturation moment per atom 0.0471 μB.", "Measured on NiCr2O4 (spinel, Fd-3m): saturation moment per atom 0.043 μB."], "structure": {"cell": {"a": 6.063, "b": 8.172, "c": 5.83}, "sites": [["Ni", "4b", 0.25, 0.1336, 0], ["Cr", "4a", 0, 0, 0.4994], ["Cr", "4b", 0.25, 0.7484, 0.2444], ["O", "4b", 0.25, 0.5045, 0.224], ["O", "4b", 0.25, 0.5085, 0.7734], ["O", "8c", 0.0291, 0.7428, 0.9958]], "relaxed_in": "r²SCAN+U (U = 2.4 eV on Ni and 1 eV on Cr)", "starting_structure": "a measured one from the Crystallography Open Database"}, "ground_state": {"method": "r²SCAN+U", "program": "dft", "energy_above_hull_meV_per_atom": 22}, "notes_on_the_results": {"notes": ["By their coarse meshes of k-points, the list's energies can be several meV off.", "The crystal's structure is within 0.1 Å of space group Imma.", "The crystal's relaxation began in space group Fd-3m with 14 atoms in the primitive cell, and didn't keep that symmetry.", "The magnetic order is undecided, since the lowest states are too close to rank with confidence. One of them has a net moment of 4.0 μB per formula unit, and the values are for another. Spins are opposed in all of the Cr1–Cr2 pairs at 2.91 Å and in all of the Cr2–Cr2 pairs at 2.92 Å. The spins form (001) layers 1.5 Å apart, two up and two down. In the usual cubic axes of the undistorted crystal, they are (110) layers.", "This is the lowest state found from 23 collinear starts. The list's distances and energies, per Ni or Cr atom, are from rougher runs with fewer k-points, on the structure relaxed from parallel spins. With the two compared states relaxed and with the full k-points, this state lies 50 meV per Ni or Cr atom below parallel spins. The order that is lowest in the list has no final run to set against this one, so the pattern of the opposed spins is in doubt. In rougher runs, whose k-points may differ, another magnetic order lies only 0.7 meV per Ni or Cr atom above the one that is given, and has a gap in r²SCAN+U that is about 0.5 eV narrower. The list leaves out further states, from −41 up.", "The electrons with a U may settle in several states, and this is the lowest that a search found in this cell. The orbitals with a U have less symmetry than the starting structure, and the atoms were free to follow. A run that starts from free atoms' orbitals, with high parallel spins, ends instead in a metal. That lies 166 meV per atom above the lowest state that a search of the orbitals finds, with both on a starting guess that a learned potential had relaxed and DFT hadn't."]}}